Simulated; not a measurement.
{"formula": "Tl2CuZnF6", "space_group": "I4/mmm", "property": "band gap", "method": {"name": "HSE06, without phonons or spin–orbit coupling, but for the values that name the coupling", "program": "dft", "known_error": "In our tests on 44 magnetic insulators of 3d metals, HSE06 missed the measured gap, mostly an edge of absorption, by 0.7 eV on average, and was usually too wide."}, "notes": ["Whether the gap is direct is judged in the zone of the magnetic cell, which is twice as large as the crystal's primitive cell and folds its bands.", "Excitations within a partly filled d shell can absorb light far below this gap.", "That is with the moments along c, and is only an estimate, since a magnet's band edges may be other states in the two methods.", "The remaining notes are on the crystal's structure and ground state.", "r²SCAN can choose the wrong magnetic order, or give one to a crystal that really has none."], "values": {"band_gap_eV": 3.63, "gap_type": "direct", "least_direct_gap_eV": 3.63, "band_gap_with_spin_orbit_eV": 3.62, "sizes_of_the_largest_moments_within_atomic_spheres_μB": {"Cu": 0.82}}, "structure": {"cell": {"a": 5.694, "c": 8.841}, "sites": [["Tl", "4d", 0, 0.5, 0.25], ["Cu", "2a", 0, 0, 0], ["Zn", "2b", 0, 0, 0.5], ["F", "4e", 0, 0, 0.2797], ["F", "8h", 0.2383, 0.2383, 0]], "relaxed_in": "r²SCAN", "starting_structure": "a calculated one from the Alexandria database"}, "ground_state": {"method": "r²SCAN", "program": "dft", "energy_above_hull_meV_per_atom": 8, "band_gap_eV": 1.64, "band_gap_with_spin_orbit_eV": 1.64, "magnetic_order": "antiferromagnetic"}, "notes_on_the_results": {"notes": ["The gap with spin–orbit coupling is HSE06's, less the 0.01 eV that the coupling takes from the gap in r²SCAN on this structure."]}, "run_times": {"this_property": ["HSE06 single point (20 atoms, 32 k-points, spin-polarised): 49 s on 16 vCPUs (Intel Xeon)."]}}